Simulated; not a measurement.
{"material": "amorphous In₅₀Zn₃₀Si₁₃Al₇ oxide", "family": "amorphous oxide semiconductors", "design": {"base": "In", "second": "Si", "second_percent": 13, "third": "Zn", "third_percent": 30, "fourth": "Al", "fourth_percent": 7}, "nominal_atomic_percent": {"Al": 2.9, "In": 20.7, "O": 58.59, "Si": 5.38, "Zn": 12.42}, "method": "One cell of this glass, which learned potentials quenched from the melt and DFT then relaxed. One cell's values scatter about the glass's. Springs kept the hot anions from pairing. So fast a quench leaves more disorder than a real glass has, and the composition may really crystallise or unmix. VASP then calculated the cells in r²SCAN+rVV10 at one k-point, without spin. A cell counts as relaxed if no force is over 0.15 eV/Å. A learned potential proposes how the ions follow a strain or a field, and directions in which it slides are pinned. That can leave one cell's modulus a fifth too high. The moduli are Voigt's averages, an upper bound. Neighbours are counted within 1.32 times the cation's usual distance to its three nearest anions, and their means are over the cations. The mean bond length averages each kind of bond's median. The formation energy is from the elements' crystals and molecules, whose runs had their own cutoff and k-meshes, with no correction. The electrons' responses are plain r²SCAN's. The spectrum is of independent electrons on a finer mesh, with the empty bands raised by HSE06's shift. Tauc's line is fitted where α is 30,000 to 200,000 per cm, and no gap is given where it ends well below the cells' lowest transitions. The index is at 633 nm, from ε∞ in a finite field, with that spectrum's dispersion.", "check_against_measurements": {"summary": "Against measurements on dense films and bulk glasses of oxides and oxynitrides, this method's mean error, and its root-mean-square error in a change, were: density 1% low and 5% (45 cases); Young's modulus 18% low and 21% (29 cases); index 1% high and 3% (34 cases); dielectric constant κ 3% low and 37% (76 cases); Tauc gap 13% low and 23% (31 cases, and 1 with no value). Over amorphous materials of all sorts, they were 1% high and 2% for 50 bond lengths, and 1% high and 13% for 53 coordination numbers. No formation energy or thermal conductivity was compared.", "properties": {"density": {"bar": "met", "least_change_taken_as_resolved": "12%"}, "Young's modulus": {"bar": "missed, with an error in a change of 21% (23% among films), against a bar of 11% and 64% for predicting no change", "least_change_taken_as_resolved": "26%"}, "refractive index": {"bar": "missed, with an error in a change of 4.1% among films, against a bar of 3.5% and 19% for predicting no change", "least_change_taken_as_resolved": "7%"}, "dielectric constant κ": {"bar": "missed, with an error in a change of 37% (45% among films), against a bar of 15% and 90% for predicting no change", "least_change_taken_as_resolved": "57%"}, "mean bond length": {"bar": "missed, with an error in a change of 2.7% among films, against a bar of 2% and 22% for predicting no change", "least_change_taken_as_resolved": "4%"}, "mean coordination number": {"bar": "missed, with an error in a change of 13% (15% among films), against a bar of 10% and 69% for predicting no change", "least_change_taken_as_resolved": "17%"}}}, "atoms_in_the_cell": {"Al": 3, "In": 21, "O": 59, "Si": 5, "Zn": 13}, "density_g_per_cm3": 5.731, "youngs_modulus_gpa": 102.986, "mean_coordination": 4.952, "mean_bond_length_angstrom": 2.043, "formation_energy_ev_per_atom": -1.997, "bulk_modulus_gpa": 104.389, "shear_modulus_gpa": 38.555, "failures": [], "structure_from_the_learned_potential": {"cubic_cell_side_angstrom": 10.898, "positions_angstrom": {"Al": [[0.988, 10.773, 8.807], [7.243, 7.769, 1.368], [7.743, 3.27, 8.747]], "In": [[4.553, 6.999, 8.985], [8.309, 9.916, 3.938], [7.467, 2.336, 5.112], [1.436, 3.256, 1.888], [0.06, 0.59, 4.75], [4.774, 3.387, 10.867], [2.532, 5.978, 3.305], [7.687, 2.624, 1.448], [6.583, 10.597, 0.626], [5.731, 9.509, 6.56], [2.132, 5.946, 10.249], [6.298, 4.755, 3.217], [9.684, 8.596, 10.447], [3.384, 0.426, 0.904], [10.313, 3.074, 7.218], [7.079, 5.594, 7.223], [10.568, 0.642, 1.508], [1.179, 8.923, 2.56], [5.222, 2.352, 7.385], [10.559, 6.192, 1.457], [2.076, 8.208, 6.55]], "O": [[0.71, 1.473, 8.012], [2.682, 6.509, 5.457], [7.551, 8.95, 10.58], [7.363, 0.811, 3.714], [3.126, 7.827, 2.367], [3.784, 9.586, 5.792], [8.595, 6.78, 0.638], [3.853, 0.841, 7.761], [7.13, 5.847, 5.196], [4.983, 0.447, 10.115], [7.997, 3.513, 3.329], [7.222, 6.706, 2.884], [0.707, 4.575, 7.626], [9.088, 7.598, 4.491], [7.555, 9.39, 7.535], [6.283, 4.327, 1.136], [3.489, 3.447, 6.644], [5.577, 7.29, 0.985], [1.83, 5.354, 1.367], [10.513, 10.45, 9.892], [0.092, 7.349, 6.17], [8.56, 0.882, 0.669], [3.916, 4.975, 9.772], [10.119, 5.128, 4.948], [0.233, 8.085, 0.895], [0.919, 9.572, 7.548], [2.566, 6.763, 8.162], [3.831, 0.214, 3.527], [4.629, 9.253, 8.454], [2.128, 3.956, 3.759], [4.532, 5.503, 3.874], [10.242, 10.184, 3.116], [6.747, 8.561, 4.837], [6.418, 0.797, 6.448], [1.572, 10.701, 1.582], [2.536, 10.635, 9.674], [5.484, 2.905, 4.288], [3.36, 7.681, 10.642], [9.495, 7.687, 8.551], [2.081, 0.941, 5.387], [0.069, 5.613, 10.181], [6.041, 2.991, 9.231], [3.163, 2.485, 0.919], [6.909, 3.496, 6.888], [8.736, 1.835, 8.302], [9.636, 2.273, 5.453], [8.814, 4.632, 8.058], [5.452, 7.053, 7.003], [10.252, 4.221, 1.837], [0.208, 2.179, 0.101], [8.35, 3.618, 10.453], [1.678, 9.542, 4.493], [0.495, 6.951, 3.46], [9.444, 10.374, 5.812], [4.602, 9.656, 1.161], [5.844, 1.541, 1.409], [0.129, 1.985, 3.099], [7.46, 9.318, 2.15], [6.655, 6.322, 9.201]], "Si": [[4.173, 8.082, 1.115], [4.028, 10.67, 8.998], [7.504, 7.196, 4.392], [2.949, 10.568, 4.75], [10.448, 6.665, 4.804]], "Zn": [[4.625, 6.534, 5.43], [9.988, 8.889, 7.018], [2.311, 1.911, 7.079], [3.709, 3.488, 4.635], [10.281, 3.881, 10.717], [7.406, 5.4, 10.783], [5.473, 1.145, 3.32], [2.404, 5.143, 6.973], [10.377, 5.959, 8.29], [9.631, 1.28, 9.906], [7.468, 8.076, 8.854], [9.981, 3.624, 3.766], [8.207, 0.279, 7.188]]}}, "structure_relaxed_by_dft": {"cubic_cell_side_angstrom": 10.865, "positions_angstrom": {"Al": [[0.982, 10.751, 8.793], [7.213, 7.756, 1.353], [7.718, 3.261, 8.706]], "In": [[4.548, 6.978, 8.973], [8.28, 9.89, 3.926], [7.438, 2.341, 5.09], [1.415, 3.229, 1.872], [0.068, 0.573, 4.729], [4.772, 3.362, 10.84], [2.514, 5.945, 3.301], [7.7, 2.637, 1.45], [6.578, 10.583, 0.617], [5.712, 9.484, 6.541], [2.119, 5.93, 10.222], [6.263, 4.74, 3.203], [9.665, 8.558, 10.419], [3.38, 0.426, 0.925], [10.278, 3.094, 7.166], [7.059, 5.584, 7.198], [10.534, 0.613, 1.482], [1.169, 8.885, 2.56], [5.204, 2.343, 7.358], [10.517, 6.159, 1.459], [2.076, 8.185, 6.55]], "O": [[0.683, 1.477, 7.992], [2.661, 6.499, 5.434], [7.535, 8.925, 10.556], [7.365, 0.83, 3.676], [3.117, 7.804, 2.376], [3.768, 9.549, 5.773], [8.573, 6.767, 0.647], [3.837, 0.833, 7.727], [7.086, 5.822, 5.174], [4.992, 0.457, 10.075], [7.974, 3.526, 3.333], [7.192, 6.689, 2.863], [0.729, 4.548, 7.627], [9.056, 7.552, 4.498], [7.542, 9.36, 7.502], [6.274, 4.322, 1.131], [3.485, 3.445, 6.634], [5.555, 7.258, 0.962], [1.816, 5.325, 1.368], [10.484, 10.419, 9.888], [0.09, 7.314, 6.18], [8.542, 0.886, 0.657], [3.912, 4.965, 9.767], [10.096, 5.081, 4.974], [0.254, 8.043, 0.885], [0.915, 9.554, 7.53], [2.559, 6.75, 8.144], [3.821, 0.207, 3.501], [4.614, 9.217, 8.434], [2.088, 3.923, 3.752], [4.506, 5.49, 3.856], [10.203, 10.119, 3.082], [6.717, 8.543, 4.822], [6.392, 0.789, 6.415], [1.57, 10.66, 1.58], [2.531, 10.617, 9.659], [5.455, 2.887, 4.272], [3.33, 7.67, 10.613], [9.463, 7.67, 8.525], [2.092, 0.967, 5.364], [0.06, 5.608, 10.151], [6.025, 2.981, 9.199], [3.157, 2.479, 0.932], [6.894, 3.49, 6.864], [8.707, 1.831, 8.257], [9.603, 2.254, 5.431], [8.798, 4.622, 8.02], [5.434, 7.044, 6.985], [10.189, 4.186, 1.819], [0.236, 2.168, 0.092], [8.334, 3.603, 10.404], [1.649, 9.537, 4.489], [0.483, 6.91, 3.461], [9.42, 10.337, 5.782], [4.601, 9.632, 1.158], [5.839, 1.565, 1.394], [0.115, 1.951, 3.08], [7.412, 9.3, 2.15], [6.638, 6.298, 9.174]], "Si": [[4.155, 8.06, 1.115], [4.02, 10.642, 8.974], [7.469, 7.174, 4.373], [2.94, 10.543, 4.739], [10.415, 6.626, 4.814]], "Zn": [[4.605, 6.532, 5.408], [9.942, 8.87, 7.004], [2.291, 1.922, 7.076], [3.674, 3.451, 4.619], [10.267, 3.864, 10.641], [7.395, 5.382, 10.749], [5.464, 1.131, 3.301], [2.413, 5.131, 6.951], [10.364, 5.957, 8.246], [9.601, 1.29, 9.856], [7.44, 8.058, 8.831], [9.962, 3.597, 3.762], [8.188, 0.285, 7.155]]}}, "run_times": ["melt and quench on the learned potential PET-MAD-S 1.6 (with VASP's single points, to correct its pressure), 6 runs (101 to 102 atoms): 2,308 to 4,334 s each on 16 vCPUs (AMD EPYC, Intel Xeon).", "r²SCAN+rVV10 relaxation in VASP, 6 runs (101 to 102 atoms): 610 to 10,409 s each on 16 vCPUs (AMD EPYC, Intel Xeon).", "r²SCAN response to a field in VASP, 4 runs (101 to 102 atoms): 1,268 to 3,708 s each on 16 vCPUs (AMD EPYC, Intel Xeon).", "r²SCAN+rVV10 force constants in VASP, 4 runs (101 to 102 atoms): 1,774 to 2,190 s each on 16 vCPUs (AMD EPYC, Intel Xeon).", "r²SCAN+rVV10 elastic constants in VASP, 6 runs (101 to 102 atoms): 3,068 to 4,003 s each on 16 vCPUs (AMD EPYC).", "HSE06 levels in VASP, 4 runs (101 to 102 atoms): 181 to 454 s each on 16 vCPUs (AMD EPYC, Intel Xeon).", "r²SCAN optical spectrum in VASP, 4 runs (101 to 102 atoms): 1,340 to 1,937 s each on 16 vCPUs (AMD EPYC, Intel Xeon)."]}